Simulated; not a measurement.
{"formula": "C6H7NS", "space_group": "Pc", "property": "band gap", "method": {"name": "HSE06, without phonons or spin–orbit coupling, but for the values that name the coupling", "program": "dft", "known_error": ""}, "notes": ["HSE06's band edges were sought on its k-mesh, at points where the ground state's bands lie at or near their edges, and where its own levels pointed to a narrower gap. So a place that symmetry doesn't fix is usually taken from those bands, and is only rough.", "Coordinates of k are in the reciprocal axes of the conventional cell."], "values": {"band_gap_eV": 3.67, "gap_type": "indirect, but nearly direct", "valence_top_at": "zone-boundary point k = (0.5, 0, 0)", "conduction_bottom_at": "near k = (0.24, 0, 0)", "least_direct_gap_eV": 3.68, "least_direct_gap_at": "zone-boundary point k = (0.5, 0, 0)", "band_gap_with_spin_orbit_eV": 3.67}, "structure": {"cell": {"a": 7.101, "b": 5.887, "c": 7.346, "beta": 105.24}, "sites": [["C", "2a", 0, 0.0612, 0], ["C", "2a", 0.0396, 0.4242, 0.8631], ["C", "2a", 0.1225, 0.2402, 0.9777], ["C", "2a", 0.7225, 0.2541, 0.8033], ["C", "2a", 0.8016, 0.068, 0.9135], ["C", "2a", 0.8405, 0.4321, 0.7766], ["H", "2a", 0.06, 0.0831, 0.5879], ["H", "2a", 0.1318, 0.4367, 0.3416], ["H", "2a", 0.458, 0.1159, 0.6493], ["H", "2a", 0.466, 0.4119, 0.6509], ["H", "2a", 0.4492, 0.2621, 0.8431], ["H", "2a", 0.7077, 0.0706, 0.4319], ["H", "2a", 0.779, 0.4231, 0.1898], ["N", "2a", 0.5124, 0.2629, 0.7263], ["S", "2a", 0.3732, 0.2348, 0.0926]], "relaxed_in": "r²SCAN+rVV10", "starting_structure": "a measured one from the Crystallography Open Database"}, "ground_state": {"method": "r²SCAN+rVV10", "program": "dft", "energy_above_hull_meV_per_atom": 145, "band_gap_eV": 2.91, "magnetic_order": "none"}, "notes_on_the_results": {"notes": ["At their nearest, the two edges' k-points lie 0.24 Å⁻¹ apart.", "Spin–orbit coupling doesn't change the gap in r²SCAN on this structure, and so is taken not to change HSE06's.", "The remaining notes are on the crystal's structure and ground state.", "Its volume ends 5% smaller than in the measured structure from which it began. The calculation leaves out thermal and zero-point expansion.", "Another structure of this formula, in space group P2_1/c, made of separate C₆H₇NS molecules whose atoms are bonded differently, lies 8 meV per atom below the crystal."]}, "run_times": {"this_property": ["HSE06 single point with band energies (30 atoms, 36 k-points, bands at 7 k-points): 31 s on 16 vCPUs (AMD EPYC).", "r²SCAN single point (30 atoms, 36 k-points): 15 s on 4 vCPUs (AMD EPYC).", "r²SCAN single point (30 atoms, 150 k-points): 11 s on 16 vCPUs (AMD EPYC).", "r²SCAN single point with band energies, 2 runs (30 atoms, 36 k-points): 7 s (bands at 15 k-points) and 15 s (bands at 98 k-points) on 16 vCPUs (AMD EPYC).", "r²SCAN+SOC single point with band energies (30 atoms, 36 k-points, with a search for the band edges over many further k-points): 50 s on 16 vCPUs (AMD EPYC).", "Together these used 31 vCPU-minutes.", "Of these, the runs added for a study of the band edges with spin–orbit coupling (methods run: r²SCAN, r²SCAN+SOC) used 23 vCPU-minutes.", "A calculation may also rest on runs that weren't added for it."]}}